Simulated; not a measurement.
{"formula": "NbPt9Al2", "space_group": "P4/mmm", "property": "orbital make-up of the electronic states", "method": {"name": "r²SCAN, with Löwdin's projections of the states", "program": "our DFT code", "known_error": "In our tests on 61 crystals, our DFT code and VASP agreed within 0.05 eV on a centre and 1 point on a share nine times in ten, but another choice of orbitals often changes a share by 10 to 60% of itself, and typically moves a centre by 0.1 eV, or by 0.3 for an early metal's d and 0.7 for a metal's p."}, "notes": ["Our DFT code projects the states on free atoms' orbitals, made orthogonal by Löwdin's method, and our own script averages over energy, so counts and shares are approximate.", "A shell's centre is the mean energy of the middle 80% of its filled states, over all its element's atoms, and its marks are the means around their 10% and 90% points. Its count includes its share of the bonds, so a formally empty shell has one too.", "Energies are from the Fermi level, and states are counted down to −12 eV, or −17 for Nb 4d and Al 3p. A shell may have gaps between its marks, so its centre is a mean and needn't be a level. Weight in a distant band can pull a mark far out, and the centre too.", "Densities of states are of both spins, and are converged to about 5%, except beside narrow peaks and in dips. Those at the Fermi level are averaged over about 0.1 eV, so beside a steep edge they take in its tail.", "The rest of the states lies in shells that aren't named, such as most elements' outer s, or in no orbital, as between the atoms. Most metals' empty p shells aren't projected on, so their neighbours' counts and shares take in part of that weight.", "These states are calculated without spin–orbit coupling, which would split Pt 5d."], "structure": {"cell": {"a": 3.927, "c": 11.72}, "sites": [["Nb", "1a", 0, 0, 0], ["Pt", "1c", 0.5, 0.5, 0], ["Pt", "2e", 0, 0.5, 0.5], ["Pt", "2h", 0.5, 0.5, 0.3339], ["Pt", "4i", 0, 0.5, 0.167], ["Al", "2g", 0, 0, 0.3418]], "relaxed_in": "r²SCAN", "starting_structure": "a calculated one from the Alexandria database"}, "values": {"filled_shells": {"Nb 4d": {"electrons_per_atom": 4.0, "centre_eV": -4.1, "lower_mark_eV": -6.9, "upper_mark_eV": -1.2}, "Pt 5d": {"electrons_per_atom": 8.9, "centre_eV": -3.83, "lower_mark_eV": -6.4, "upper_mark_eV": -1.3}, "Al 3p": {"electrons_per_atom": 2.1, "centre_eV": -5.12, "lower_mark_eV": -8.1, "upper_mark_eV": -1.8}}, "states_at_the_fermi_level_per_eV_per_atom": 0.4, "mean_states_per_eV_per_atom_in_ranges_from_the_fermi_level": {"−1.5 to 0 eV": 0.66, "−0.3 to 0 eV": 0.51, "0 to 0.3 eV": 0.3, "0 to 1.5 eV": 0.57}, "shares_at_the_fermi_level_percent": {"Pt 5d": 84, "Nb 4d": 5, "Al 3p": 5, "the rest": 7}, "states_at_the_fermi_level_per_eV_per_atom_of_its_element": {"Nb 4d": 0.22, "Pt 5d": 0.45, "Al 3p": 0.11}}, "ground_state": {"method": "r²SCAN", "program": "our DFT code", "energy_above_hull_meV_per_atom": 0, "magnetic_order": "none"}, "notes_on_the_results": {"notes": ["Within 1.5 eV of the Fermi level the density of states, per eV and atom and averaged over about 0.1 eV, is highest (1.12) at +1.40 eV. Within 1.5 eV of the Fermi level it is lowest (0.23) at +0.30 eV."]}, "run_times": {"this_property": ["Our DFT code, r²SCAN single point with density of states (12 atoms, 243 k-points, 1,734-point k-mesh for the density of states): 18 s on 16 vCPUs (AMD EPYC)."]}}